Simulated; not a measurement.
{"formula": "BiIn3Te4", "space_group": "Immm", "property": "relaxed structure and formation energy", "method": {"name": "r²SCAN+rVV10", "program": "dft", "known_error": "On compounds with a large volume per atom in our tests, it missed measured formation enthalpies by 0.06 eV per atom and volumes by 1.7% on average. Its competing phases and elements may have used one too. Put on one zero, their energies agreed within 0.13 meV per atom in nine of ten, but about one magnetic run in fifty ended in another state."}, "notes": ["The hull is built from a list of measured and predicted phases of these elements, in the same method. Most of those were relaxed by a learned potential and then loosely by DFT, which in a few left the potential's cell as it was.", "Without spin–orbit coupling, which lowers free atoms of Tl, Pb, Bi and Po, the cohesive energy is too high.", "The states at the Fermi level are averaged over about 0.1 eV.", "A label such as In1 counts that element's sites, in the structure's order.", "The formation energy is relative to rhombohedral Bi, fcc In and trigonal Te."], "structure": {"cell": {"a": 6.269, "b": 6.312, "c": 12.525}, "sites": [["Bi", "2a", 0, 0, 0], ["In", "2c", 0.5, 0.5, 0], ["In", "4j", 0.5, 0, 0.2508], ["Te", "2b", 0, 0.5, 0.5], ["Te", "2d", 0.5, 0, 0.5], ["Te", "4i", 0, 0, 0.2506]], "relaxed_in": "r²SCAN+rVV10", "before_relaxation": {"source": "a calculated one from the Alexandria database", "space_group": "Pmn2_1", "cell": {"a": 12.572, "b": 6.435, "c": 6.416}, "sites": [["Bi", "2a", 0, 0.2225, 0], ["In", "2a", 0, 0.7556, 0.4842], ["In", "4b", 0.2499, 0.2537, 0.4807], ["Te", "2a", 0, 0.2579, 0.4847], ["Te", "2a", 0, 0.7431, 0.9809], ["Te", "4b", 0.2497, 0.7527, 0.4805]]}}, "values": {"formation_energy_eV_per_atom": -0.321, "energy_above_hull_meV_per_atom": 66, "cohesive_energy_eV_per_atom": 2.88, "band_gap_eV": 0.0, "states_at_fermi_level_per_eV_per_atom": 0.59, "unenhanced_sommerfeld_coefficient_mJ_per_K2_per_mol_of_atoms": 1.39, "density_g_per_cm3": 7.13, "volume_Å3_per_atom": 30.97, "magnetic_order": "none", "formation_energy_with_spin_orbit_eV_per_atom": -0.321, "band_gap_with_spin_orbit_eV": 0.0, "states_at_fermi_level_with_spin_orbit_per_eV_per_atom": 0.54, "dimensions_of_bonding": 3, "is_polar": false, "nearest_neighbours_Å": {"In–Te": 3.12, "Bi–Te": 3.13}, "neighbours": {"Bi": "6 Te (2 at 3.13, 2 at 3.14 and 2 at 3.16 Å) [BiTe₆ octahedron]", "In1": "6 Te (2 at 3.12, 2 at 3.13 and 2 at 3.16 Å) [InTe₆ octahedron]", "In2": "6 Te at 3.12 to 3.16 Å [InTe₆ octahedron]", "Te1": "2 Bi at 3.13 Å and 4 In (2 at 3.14 and 2 at 3.16 Å)", "Te2": "4 In (2 at 3.12 and 2 at 3.13 Å) and 2 Bi at 3.16 Å", "Te3": "5 In (1 at 3.12, 2 at 3.13 and 2 at 3.16 Å) and 1 Bi at 3.14 Å"}, "lowest_mixture_of_other_formulas": [{"formula": "InTe", "space_group": "R3m", "share_of_atoms": 0.667, "formation_energy_eV_per_atom": -0.439, "structure_is_by_analogy": true}, {"formula": "Bi2Te3", "space_group": "R-3m", "share_of_atoms": 0.208, "formation_energy_eV_per_atom": -0.268, "structure_is_from": "the Materials Project"}, {"formula": "BiInTe", "space_group": "Pnma", "share_of_atoms": 0.125, "formation_energy_eV_per_atom": -0.305, "structure_is_from": "OQMD"}], "energy_above_that_mixture_meV_per_atom": 66}, "notes_on_the_results": {"notes": ["DFT reaches this structure both by itself and after a learned potential has taken the relaxation's first steps. No distortion of lower symmetry was looked for, except any that an order of spins or orbitals brings, so the crystal may be unstable against one.", "The values with spin–orbit coupling rest on a further run, with no atom moved. All the others leave it out. The coupling's change in the states at the Fermi level is only rough, above all near a band's edge, since its tetrahedra aren't corrected for the bands' curvature.", "The crystal's structure is within 0.1 Å of space group I4/mmm.", "The crystal's relaxation began in space group Pmn2_1 with 16 atoms in the primitive cell, and ended within 0.03 Å of the higher symmetry of space group Immm.", "Through its 6 Te, Bi shares edges with 12 In, and corners with 4 Bi (Bi–Te–Bi 180°) and 2 In. Through its 6 Te, In1 shares edges with 4 Bi and 8 In, and corners with 2 Bi and 4 In (In–Te–In 180°). Through its 6 Te, In2 shares edges with 4 Bi and 8 In, and corners with 6 In (In–Te–In 179 to 180°).", "Another structure of this formula, one from the Materials Project in space group I422, lies 104 meV per atom above the crystal.", "No lower state came from starting with parallel or opposed spins."]}, "run_times": {"relaxation_and_ground_state": ["The learned potential PET-MAD, first guess at the structure, which DFT may not use (16 atoms): 13 s on 4 vCPUs (Intel Xeon).", "r²SCAN+rVV10 single point, 9 runs: from 12 s (8 atoms, 128 k-points, light settings) to 47 s (16 atoms, 18 k-points, spin-polarised) on 4 vCPUs (AMD EPYC), summing to 3.8 min.", "r²SCAN+rVV10 single point, 10 runs (spin-polarised, light settings): from 11 s to 30 s (both of those: 16 atoms, 64 k-points) on 16 vCPUs (AMD EPYC), summing to 3.6 min.", "r²SCAN+rVV10 relaxation, 5 runs: from 11 s (8 atoms, 147 k-points, 6 steps) to 61 s (16 atoms, 180 k-points, 7 steps) on 16 vCPUs (AMD EPYC), summing to 3.2 min.", "r²SCAN+rVV10 single point with band energies (8 atoms, 200 k-points, bands at 169 k-points): 14 s on 16 vCPUs (AMD EPYC).", "r²SCAN+rVV10 single point with density of states (8 atoms, 75 k-points, 600-point k-mesh for the density of states): 9 s on 16 vCPUs (AMD EPYC).", "r²SCAN+rVV10+SOC single point with density of states (8 atoms, 75 k-points, 600-point k-mesh for the density of states): 37 s on 16 vCPUs (AMD EPYC).", "Together these used 2.4 vCPU-hours."]}}